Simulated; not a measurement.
{"material": "I4/mcm Ta₂Ni(110) on Fd-3m LiGa(111)", "family": "joints between two conductors", "design": {"substrate": "LiGa", "film": "Ta2Ni", "fit": 1}, "method": "One abrupt interface between two stoichiometric slabs in vacuum, at 0 K, with the film strained to the substrate. Indices are on the axes of each space group's standard setting. Each crystal was relaxed beforehand in r²SCAN+rVV10 in VASP. The learned potential PET-MAD ranked its faces and endings, and with D3 chose the arrangement, and but for magnetic metals and some other magnets set the film's thinning and inner displacements and each slab's far face, which DFT holds as they are. r²SCAN+rVV10 in our DFT code (PAW, 480 eV, dipole correction) relaxed up to 6 Å on each side of the interface, and the same atoms of each slab alone, for up to three pairs of endings. The values are those of the pair with the highest work of separation less the cost of its two cuts, which is the potential's less what the bare slabs gain in DFT.", "check_against_measurements": {"summary": "The works were compared with published values for 30 pairs. The 6 pairs of solid elements, whose values rest on estimated surface energies, were 0.27 J/m² off (root mean square), but the 24 of a metal on a carbide, nitride or boride, mostly measured as liquid drops and then raised by 28% (the median by which the solid metals' calculated surface energies exceed their liquids' measured surface tensions), were 1.3 J/m² too high on average, and their differences hardly beat predicting none (1.15 against 1.26 J/m²). The work functions of 41 faces, nearly all of elements, were 0.31 eV off, and 0.11 eV too low on average. Works between other compounds, and the distance, are unchecked. About a fifth of the library was added after this comparison: most of its magnets, ordered alloys and semimetals, every crystal of over 24 atoms, and those with Pr, Nd or a noble gas.", "properties": {"work of separation": {"bar": "missed, with an error in a change of 1.18 J/m², against a bar of 0.45 and 1.44 for predicting no change", "least_change_taken_as_resolved": "1.45 J/m²"}, "contact potential": {"bar": "missed, with an error in a change of 0.41 eV, against a bar of 0.30 and 0.82 for predicting no change", "least_change_taken_as_resolved": "0.45 eV"}}}, "warnings": ["Nothing tests how far the two crystals would react in time, or whether this interface could be grown. Other faces, endings or oxygen contents can give very different values."], "caution": "Some of these results are doubtful; see the notes after them.", "substrate": {"formula": "LiGa", "space_group": "Fd-3m", "lattice_lengths_A": [6.139, 6.139, 6.139], "face": "(111)", "cells_in_the_ending": 1, "outer_planes_before_relaxing": "Li, Ga at 0.9 Å, Ga at 1.8 Å, Li at 2.7 Å", "on_the_relaxed_bare_face": "each element's outermost atom lies at a depth of 0.0 Å for Li and 1.1 Å for Ga", "bare_work_function_eV": 3.15}, "film": {"formula": "Ta2Ni", "space_group": "I4/mcm", "lattice_lengths_A": [6.167, 6.167, 4.831], "face": "(110)", "cells_in_the_ending": 1, "outer_planes_before_relaxing": "Ta₂, Ta at 1.4 Å, Ni₂ at 2.2 Å, Ta at 3.0 Å", "on_the_relaxed_bare_face": "each element's outermost atom lies at a depth of 0.0 Å for Ta and 2.0 Å for Ni", "note": "The lattice lengths are the unstrained crystal's, and the bare levels the strained film's.", "bare_work_function_eV": 3.96}, "fit": "3 cells of Ta₂Ni(110) on 4 of LiGa(111), with [1-1-3] along [10-1], in 65.3 Å² and 118 atoms; the film is strained by +3.8% and −0.4% in the plane and −1.1% along its normal", "values": {"work_of_separation_J_per_m2": 3.22, "shortest_distance_across_A": 2.63, "contact_potential_eV": 0.81}, "standard_errors": {}, "definitions": {"work_of_separation_J_per_m2": "The energy to part the interface into two relaxed slabs, with the film still strained.", "shortest_distance_across_A": "The shortest distance between an atom of the substrate and one of the film.", "contact_potential_eV": "The film's work function less the substrate's, on the bare faces that join."}, "search": ["the learned potential PET-MAD, with D3's dispersion, relaxed 30 placings of 3 pairs of endings, and has a work of separation of 3.30 J/m² for this one", "LiGa ends, before relaxing and in one cell of its face, in Li, Ga at 0.9 Å, Ga at 1.8 Å, Li at 2.7 Å", "Ta₂Ni ends, before relaxing and in one cell of its face, in Ta₂, Ta at 1.4 Å, Ni₂ at 2.2 Å, Ta at 3.0 Å"], "other_endings": ["in the same DFT with Ta₂Ni ending in Ni₂, Ta at 0.8 Å, Ta₂ at 2.2 Å, which ranks 0.84 J/m² behind: contact potential +1.16 eV and work of separation 2.65 J/m², with a bare work function of 4.31 eV for Ta₂Ni and Ni–Li nearest across (its joined cell's furthest atom, of Li, moved 1.56 Å; less sure, for a rearranged joined cell)", "in the same DFT with Ta₂Ni ending in Ta, Ni₂ at 0.8 Å, Ta at 1.6 Å, Ta₂ at 3.0 Å, which ranks 0.89 J/m² behind: contact potential +0.98 eV and work of separation 2.34 J/m², with a bare work function of 4.13 eV for Ta₂Ni and Ni–Li nearest across (its joined cell's furthest atom, of Li, moved 2.97 Å; less sure, for a rearranged joined cell)"], "bonding": "shortest distance across 2.63 Å (Ta–Li, the film's atom first); contacts within 1.17 times their covalent radii and 0.7 Å of both atoms' shortest: Ta–Li 29.1 per nm² at 2.63–3.46 Å, Ta–Ga 29.1 per nm² at 2.67–3.25 Å", "structure": {"cell_A": [[8.682, 0.0, 0.0], [-4.341, 7.519, 0.0], [0.0, 0.0, 40.32]], "symbols": "Li Ga Ga Li Li Ga Ga Li Li Ga Ga Li Li Ga Ga Li Li Ga Ga Li Li Ga Ga Li Li Ga Ga Li Li Ga Ga Li Li Ga Ga Li Li Ga Ga Li Li Ga Ga Li Li Ga Ga Li Li Ga Ga Li Li Ga Ga Li Li Ga Ga Li Li Ga Ga Li Ta Ni Ni Ta Ta Ta Ta Ni Ni Ta Ta Ta Ta Ni Ni Ta Ta Ta Ta Ni Ni Ta Ta Ta Ta Ni Ni Ta Ta Ta Ta Ni Ni Ta Ta Ta Ta Ni Ni Ta Ta Ta Ta Ni Ni Ta Ta Ta Ta Ni Ni Ta Ta Ta", "substrate_atoms": 64, "positions_from_the_learned_potential_A": [[8.68, 0.0, 6.96], [2.17, 1.25, 8.01], [0.0, 2.5, 8.72], [4.34, 7.52, 9.7], [2.17, 1.25, 10.65], [-0.0, 2.5, 11.53], [0.0, 0.0, 12.42], [2.17, 1.25, 13.3], [-0.0, 2.51, 14.19], [0.0, 0.0, 15.07], [2.19, 1.19, 15.94], [-0.0, 2.36, 17.06], [7.24, 0.85, 19.4], [0.52, 2.28, 19.88], [-1.73, 3.38, 19.87], [0.45, 4.79, 20.99], [6.51, 3.76, 6.96], [-0.0, 5.01, 8.01], [-2.17, 6.26, 8.72], [6.51, 3.76, 9.7], [-0.0, 5.01, 10.65], [-2.17, 6.26, 11.53], [-2.17, 3.76, 12.42], [-0.0, 5.01, 13.3], [-2.17, 6.27, 14.19], [-2.17, 3.76, 15.07], [0.05, 4.99, 15.89], [-3.62, 7.1, 17.85], [-2.09, 4.46, 17.48], [-1.65, 5.98, 19.77], [-3.76, 7.21, 20.93], [2.66, 1.05, 19.27], [4.34, 0.0, 6.96], [6.51, 1.25, 8.01], [4.34, 2.5, 8.72], [-0.0, 7.52, 9.7], [6.51, 1.25, 10.65], [4.34, 2.5, 11.53], [4.34, 0.0, 12.42], [6.51, 1.25, 13.3], [4.34, 2.51, 14.19], [4.34, 0.0, 15.07], [6.35, 1.34, 15.98], [2.99, 3.29, 17.47], [-0.55, 7.12, 17.48], [5.24, 2.0, 18.28], [2.68, 3.48, 20.07], [4.78, 4.7, 19.28], [2.17, 3.76, 6.96], [4.34, 5.01, 8.01], [2.17, 6.26, 8.72], [2.17, 3.76, 9.7], [4.34, 5.01, 10.65], [2.17, 6.26, 11.53], [2.17, 3.76, 12.42], [4.34, 5.01, 13.3], [2.17, 6.27, 14.19], [2.17, 3.76, 15.07], [4.41, 5.03, 15.93], [2.31, 6.33, 17.04], [0.54, 4.71, 18.48], [2.65, 5.95, 19.83], [0.56, 7.36, 19.91], [4.84, 2.24, 20.87], [2.7, 0.96, 33.36], [4.87, 4.72, 32.94], [-1.64, 5.97, 32.94], [-3.81, 7.23, 32.09], [-0.95, 7.28, 30.76], [2.01, 2.16, 30.76], [-3.81, 7.23, 29.38], [-1.64, 5.98, 28.64], [4.88, 4.72, 28.64], [2.7, 0.96, 27.86], [-3.12, 6.03, 26.51], [-0.16, 0.9, 26.51], [2.71, 0.96, 25.11], [4.88, 4.71, 24.37], [-1.64, 5.97, 24.36], [-3.81, 7.22, 23.6], [-0.96, 7.26, 22.24], [1.99, 2.12, 22.29], [-1.64, 3.47, 33.36], [0.53, 7.23, 32.94], [7.04, 0.96, 32.94], [4.87, 2.22, 32.09], [-0.95, 2.26, 30.76], [-2.34, 4.67, 30.76], [4.88, 2.22, 29.38], [7.05, 0.96, 28.64], [0.53, 7.23, 28.64], [-1.64, 3.47, 27.86], [5.56, 1.02, 26.5], [4.18, 3.41, 26.5], [-1.65, 3.46, 25.11], [0.53, 7.23, 24.34], [7.04, 0.96, 24.37], [4.88, 2.21, 23.52], [-0.95, 2.28, 22.29], [-2.32, 4.68, 22.26], [2.7, 5.98, 33.36], [0.53, 2.22, 32.94], [2.7, 3.47, 32.94], [0.53, 4.72, 32.09], [3.4, 4.77, 30.76], [2.01, 7.18, 30.76], [0.53, 4.72, 29.38], [2.7, 3.47, 28.64], [0.53, 2.22, 28.64], [2.7, 5.97, 27.86], [1.23, 3.53, 26.5], [-0.15, 5.92, 26.5], [2.71, 5.97, 25.12], [0.53, 2.21, 24.37], [2.71, 3.46, 24.35], [0.53, 4.72, 23.58], [3.42, 4.8, 22.3], [2.02, 7.18, 22.28]], "relaxed_positions_A": [[8.68, 0.0, 6.96], [2.17, 1.25, 8.01], [0.0, 2.5, 8.72], [4.34, 7.52, 9.7], [2.17, 1.25, 10.65], [-0.0, 2.5, 11.53], [0.0, 0.0, 12.42], [2.17, 1.25, 13.3], [0.0, 2.51, 14.19], [0.0, 0.0, 15.07], [2.23, 1.19, 15.95], [0.0, 2.37, 17.05], [7.21, 0.86, 19.27], [0.53, 2.25, 19.89], [-1.71, 3.39, 19.87], [0.45, 4.77, 20.98], [6.51, 3.76, 6.96], [-0.0, 5.01, 8.01], [-2.17, 6.26, 8.72], [6.51, 3.76, 9.7], [-0.0, 5.01, 10.65], [-2.17, 6.26, 11.53], [-2.17, 3.76, 12.42], [0.0, 5.01, 13.3], [-2.17, 6.27, 14.19], [-2.17, 3.76, 15.07], [0.07, 4.98, 15.87], [-3.6, 7.1, 17.83], [-2.06, 4.5, 17.48], [-1.69, 6.0, 19.8], [-3.79, 7.22, 20.94], [2.69, 1.06, 19.21], [4.34, 0.0, 6.96], [6.51, 1.25, 8.01], [4.34, 2.5, 8.72], [-0.0, 7.52, 9.7], [6.51, 1.25, 10.65], [4.34, 2.5, 11.53], [4.34, 0.0, 12.42], [6.51, 1.25, 13.3], [4.34, 2.51, 14.19], [4.34, 0.0, 15.07], [6.42, 1.3, 15.96], [2.93, 3.34, 17.5], [-0.52, 7.09, 17.5], [5.19, 2.05, 18.24], [2.69, 3.46, 20.11], [4.78, 4.68, 19.22], [2.17, 3.76, 6.96], [4.34, 5.01, 8.01], [2.17, 6.26, 8.72], [2.17, 3.76, 9.7], [4.34, 5.01, 10.65], [2.17, 6.26, 11.53], [2.17, 3.76, 12.42], [4.34, 5.01, 13.3], [2.17, 6.27, 14.19], [2.17, 3.76, 15.07], [4.43, 4.99, 15.93], [2.31, 6.32, 17.02], [0.53, 4.7, 18.46], [2.64, 5.93, 19.82], [0.55, 7.34, 19.94], [4.88, 2.22, 20.85], [2.72, 0.95, 33.43], [4.89, 4.71, 33.01], [-1.63, 5.96, 33.01], [-3.8, 7.22, 32.16], [-0.93, 7.26, 30.83], [2.02, 2.15, 30.83], [-3.79, 7.21, 29.45], [-1.62, 5.96, 28.71], [4.89, 4.71, 28.71], [2.72, 0.95, 27.93], [-3.11, 6.02, 26.56], [-0.14, 0.9, 26.56], [2.73, 0.95, 25.16], [4.89, 4.72, 24.43], [-1.62, 5.96, 24.43], [-3.8, 7.21, 23.61], [-0.95, 7.25, 22.29], [2.0, 2.1, 22.33], [-1.63, 3.46, 33.43], [0.54, 7.21, 33.01], [7.05, 0.95, 33.01], [4.89, 2.2, 32.16], [-0.93, 2.25, 30.83], [-2.32, 4.66, 30.83], [4.89, 2.2, 29.45], [7.06, 0.95, 28.71], [0.55, 7.21, 28.71], [-1.62, 3.45, 27.93], [5.56, 1.0, 26.55], [4.2, 3.4, 26.55], [-1.64, 3.45, 25.15], [0.55, 7.22, 24.39], [7.05, 0.95, 24.42], [4.9, 2.21, 23.54], [-0.92, 2.26, 22.31], [-2.3, 4.67, 22.29], [2.72, 5.96, 33.43], [0.54, 2.2, 33.01], [2.71, 3.45, 33.01], [0.54, 4.71, 32.16], [3.41, 4.76, 30.83], [2.02, 7.16, 30.83], [0.55, 4.71, 29.45], [2.72, 3.45, 28.71], [0.55, 2.2, 28.71], [2.72, 5.96, 27.93], [1.23, 3.51, 26.55], [-0.13, 5.91, 26.56], [2.71, 5.96, 25.18], [0.54, 2.2, 24.44], [2.72, 3.45, 24.4], [0.54, 4.71, 23.6], [3.45, 4.81, 22.32], [2.06, 7.15, 22.3]], "largest_force_eV_per_A": 0.024}, "notes_on_the_results": {"warnings": ["The joined cell has rearranged, moving an atom of Li in LiGa by 4.4 Å, and another search could end elsewhere."]}, "run_times": ["structure search with the learned potential PET-MAD and D3 (118 atoms): 219 s on 16 vCPUs (Intel Xeon).", "r²SCAN+rVV10 relaxation of a slab in our DFT code, 7 runs (54 to 118 atoms): 42 to 256 s each on 16 vCPUs (AMD EPYC).", "r²SCAN+rVV10 single point of a slab in our DFT code, 7 runs (54 to 118 atoms): 22 to 280 s each on 16 vCPUs (AMD EPYC)."]}